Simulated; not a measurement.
{"material": "amorphous Ge₄₀Se₆₀", "family": "selector and phase-change alloys", "design": {"base": "Se", "second": "Ge", "second_percent": 40, "third": null, "third_percent": 0, "fourth": null, "fourth_percent": 0}, "nominal_atomic_percent": {"Ge": 40.0, "Se": 60.0}, "method": "One cell of this glass, which learned potentials quenched from the melt and DFT then relaxed. One cell's values scatter about the glass's. The melts were cooled under a load, which was chosen to bring six trial glasses near their measured densities. So fast a quench leaves more disorder than a real glass has, and the composition may really crystallise or unmix. VASP then calculated the cells in r²SCAN+rVV10 at one k-point, without spin. A cell counts as relaxed if no force is over 0.15 eV/Å. A learned potential proposes how the ions follow a strain or a field, and directions in which it slides are pinned. That can leave one cell's modulus a fifth too high. The moduli are Voigt's averages, an upper bound. Neighbours are counted within 0.4 Å of the sum of their covalent radii but not across four-membered rings, and their means are over the atoms. The mean bond length averages each kind of bond's median. The formation energy is from the elements' crystals and molecules, whose runs had their own cutoff and k-meshes, with no correction. The electrons' responses are plain r²SCAN's. The spectrum is of independent electrons on a finer mesh, with the empty bands raised by HSE06's shift. Tauc's line is fitted where α is 100,000 to 400,000 per cm. The index is at 1550 nm, from that spectrum alone. The index leaves out the defects' absorption, below the Tauc gap or under 0.25 eV in r²SCAN. A nearly gapless cell's index can be a fifth from the others'.", "check_against_measurements": {"summary": "Against measurements on chalcogenide films and glasses, this method's mean error, and its root-mean-square error in a change, were: density 3% low and 4% (32 cases, and 1 with no value); Young's modulus 14% low and 20% (32 cases); index 7% high and 11% (18 cases); dielectric constant κ 4% high and 24% (8 cases, and 2 with no value); Tauc gap 22% low and 29% (27 cases). Over amorphous materials of all sorts, they were 1% high and 2% for 50 bond lengths, and 1% high and 13% for 53 coordination numbers. Between like materials the Tauc gap did no better than predicting no change. There were too few cases to judge dielectric constant κ. No formation energy or thermal conductivity was compared.", "properties": {"density": {"bar": "met", "least_change_taken_as_resolved": "10%"}, "Young's modulus": {"bar": "missed, with an error in a change of 20%, against a bar of 13% and 44% for predicting no change", "least_change_taken_as_resolved": "22%"}, "refractive index": {"bar": "missed, with an error in a change of 11%, against a bar of 3.5% and 22% for predicting no change", "least_change_taken_as_resolved": "13%"}, "mean bond length": {"bar": "missed, with an error in a change of 2.7% among films, against a bar of 2% and 22% for predicting no change", "least_change_taken_as_resolved": "4%"}, "mean coordination number": {"bar": "missed, with an error in a change of 13% (15% among films), against a bar of 10% and 69% for predicting no change", "least_change_taken_as_resolved": "17%"}}, "failed": {"Tauc gap, between like materials": "an error in a change of 29%, against a bar of 9% and 24% for predicting no change"}}, "atoms_in_the_cell": {"Ge": 40, "Se": 60}, "density_g_per_cm3": 4.536, "youngs_modulus_gpa": 24.637, "mean_coordination": 2.8, "mean_bond_length_angstrom": 2.41, "formation_energy_ev_per_atom": -0.175, "static_dielectric_constant": 13.719, "refractive_index": 2.882, "tauc_gap_ev": 1.209, "bulk_modulus_gpa": 18.504, "shear_modulus_gpa": 9.638, "electronic_dielectric_constant": 7.946, "hse06_gap_between_levels_at_gamma_ev": 1.46, "failures": [], "structure_from_the_learned_potential": {"cubic_cell_side_angstrom": 14.097, "positions_angstrom": {"Ge": [[4.11, 8.984, 9.073], [7.69, 12.206, 1.905], [8.915, 2.512, 11.493], [13.217, 13.72, 7.229], [4.978, 7.159, 5.87], [13.496, 3.411, 0.685], [9.67, 2.663, 6.366], [10.991, 10.026, 10.032], [1.694, 5.597, 11.936], [1.114, 7.362, 8.655], [1.061, 10.409, 0.739], [5.497, 12.176, 8.061], [8.811, 6.435, 0.647], [8.717, 4.756, 4.0], [6.129, 2.889, 9.307], [7.558, 8.713, 3.301], [12.507, 10.607, 5.281], [12.256, 12.38, 9.863], [0.796, 2.217, 11.102], [13.617, 13.271, 13.195], [0.66, 6.746, 1.13], [4.873, 1.265, 13.395], [9.326, 7.839, 12.076], [3.373, 0.328, 6.648], [2.761, 6.154, 4.087], [11.193, 12.854, 2.719], [6.991, 13.52, 10.966], [4.81, 10.026, 1.429], [9.326, 6.534, 5.744], [12.386, 2.142, 11.575], [1.608, 3.097, 5.434], [9.5, 1.755, 3.107], [4.458, 13.398, 2.547], [13.342, 13.614, 1.571], [1.734, 1.328, 8.603], [12.354, 8.196, 7.356], [10.58, 5.612, 9.053], [5.16, 4.192, 12.277], [2.35, 2.42, 3.08], [7.571, 10.096, 9.971]], "Se": [[14.078, 8.93, 5.908], [7.218, 4.491, 10.998], [13.039, 5.334, 1.978], [7.081, 0.464, 13.106], [3.419, 2.824, 7.043], [0.978, 5.128, 9.773], [11.058, 13.589, 8.112], [7.207, 8.087, 5.664], [9.612, 7.886, 2.39], [3.334, 13.934, 0.482], [13.765, 12.664, 5.217], [10.909, 3.028, 9.875], [13.948, 2.009, 7.044], [4.004, 6.249, 12.132], [9.726, 12.78, 0.839], [5.65, 7.905, 2.15], [0.949, 5.391, 5.439], [7.316, 7.657, 13.342], [5.752, 13.961, 6.568], [10.764, 9.921, 6.793], [12.782, 8.251, 9.675], [1.094, 12.252, 2.254], [0.218, 8.752, 2.25], [4.805, 13.02, 10.21], [7.687, 2.644, 4.764], [11.491, 2.667, 13.773], [2.879, 0.265, 4.149], [2.15, 8.825, 10.331], [3.133, 9.735, 13.866], [1.42, 0.065, 12.106], [0.282, 7.199, 12.932], [13.967, 1.747, 2.435], [10.899, 3.613, 4.284], [4.109, 11.187, 3.356], [10.388, 5.922, 13.019], [5.151, 3.344, 0.391], [4.29, 2.242, 11.11], [8.669, 4.813, 7.496], [8.768, 8.003, 9.727], [7.967, 1.125, 9.526], [13.784, 10.905, 12.944], [10.275, 13.974, 4.566], [3.178, 8.36, 4.902], [7.856, 10.97, 3.918], [6.665, 0.141, 2.65], [8.008, 4.484, 1.695], [4.662, 6.805, 8.197], [8.541, 11.73, 11.442], [2.776, 5.846, 1.713], [1.378, 3.497, 13.253], [12.054, 5.871, 7.026], [11.665, 13.856, 11.838], [3.817, 10.657, 7.377], [11.652, 10.558, 3.077], [6.445, 11.18, 0.186], [10.774, 9.638, 12.497], [4.836, 5.115, 4.665], [5.504, 9.5, 10.915], [0.428, 12.925, 9.029], [7.624, 11.171, 7.877]]}}, "structure_relaxed_by_dft": {"cubic_cell_side_angstrom": 14.092, "positions_angstrom": {"Ge": [[4.2, 9.022, 8.959], [7.622, 12.173, 1.918], [8.74, 2.594, 11.507], [13.235, 13.861, 7.424], [4.905, 7.146, 5.69], [13.555, 3.141, 0.75], [9.782, 2.619, 6.367], [11.142, 10.087, 10.178], [1.925, 5.58, 11.683], [1.201, 7.428, 8.517], [0.978, 10.332, 0.854], [5.577, 12.267, 8.108], [8.772, 6.35, 0.597], [8.866, 4.768, 4.0], [6.376, 2.92, 8.788], [7.533, 8.612, 3.225], [12.498, 10.695, 5.377], [12.354, 12.442, 10.085], [0.577, 2.218, 11.253], [13.56, 13.325, 13.4], [0.542, 6.519, 1.011], [4.612, 1.197, 13.002], [9.38, 7.805, 12.051], [3.344, 0.492, 6.923], [2.659, 6.0, 3.945], [11.1, 12.739, 2.749], [7.053, 13.534, 11.035], [4.747, 10.036, 1.474], [9.477, 6.536, 5.823], [12.223, 2.321, 11.928], [1.453, 2.957, 5.41], [9.49, 1.681, 3.157], [4.434, 13.425, 2.762], [13.279, 13.502, 1.777], [1.696, 1.725, 8.859], [12.416, 8.282, 7.409], [10.672, 5.588, 9.148], [5.206, 4.234, 11.782], [2.102, 2.039, 3.013], [7.694, 10.129, 9.902]], "Se": [[0.011, 9.025, 5.922], [7.313, 4.574, 10.609], [12.855, 5.243, 1.857], [7.04, 0.486, 13.12], [3.302, 3.001, 6.974], [1.005, 5.18, 9.562], [11.095, 13.52, 8.293], [7.163, 7.973, 5.574], [9.614, 7.811, 2.337], [3.288, 0.193, 0.926], [13.723, 12.769, 5.391], [10.909, 3.024, 9.989], [13.786, 2.16, 7.239], [4.17, 6.375, 11.663], [9.656, 12.774, 0.862], [5.614, 7.873, 2.049], [0.853, 5.311, 5.32], [7.336, 7.644, 13.275], [5.751, 0.09, 6.749], [10.768, 9.943, 6.869], [12.935, 8.285, 9.702], [0.956, 12.058, 2.482], [0.08, 8.55, 2.146], [4.874, 12.951, 10.289], [7.759, 2.703, 4.835], [11.192, 2.633, 14.046], [2.845, 0.124, 4.444], [2.22, 8.922, 10.189], [3.064, 9.739, 13.927], [1.373, 0.225, 12.433], [0.424, 7.073, 12.792], [13.666, 1.5, 2.88], [10.997, 3.5, 4.301], [4.07, 11.149, 3.431], [10.362, 5.82, 12.964], [5.276, 3.415, 13.967], [4.402, 2.554, 10.291], [8.838, 4.812, 7.523], [8.918, 8.028, 9.657], [8.075, 1.028, 9.526], [13.768, 10.97, 13.035], [10.155, 13.835, 4.603], [3.065, 8.257, 4.684], [7.778, 10.862, 3.879], [6.684, 0.073, 2.834], [7.956, 4.46, 1.756], [4.59, 6.82, 8.034], [8.594, 11.695, 11.467], [2.676, 5.61, 1.6], [1.933, 3.513, 12.79], [12.013, 5.971, 6.994], [11.639, 13.929, 12.007], [3.969, 10.717, 7.279], [11.54, 10.467, 3.228], [6.297, 11.269, 0.19], [10.891, 9.533, 12.587], [4.788, 5.074, 4.549], [5.626, 9.477, 10.801], [0.491, 13.106, 9.223], [7.713, 11.265, 7.835]]}}, "run_times": ["melt and quench on a learned NEP in LAMMPS, and an anneal on PET-MAD-S 1.6, 6 runs (100 atoms): 774 to 871 s each on 4 vCPUs (AMD EPYC, Intel Xeon).", "r²SCAN+rVV10 relaxation in VASP, 6 runs (100 atoms): 410 to 1,213 s each on 16 vCPUs (AMD EPYC, Intel Xeon).", "r²SCAN response to a field in VASP, 4 runs (100 atoms): 909 to 3,490 s each on 16 vCPUs (AMD EPYC, Intel Xeon).", "r²SCAN+rVV10 force constants in VASP, 4 runs (100 atoms): 427 to 742 s each on 16 vCPUs (AMD EPYC, Intel Xeon).", "r²SCAN+rVV10 elastic constants in VASP, 6 runs (100 atoms): 644 to 2,364 s each on 16 vCPUs (AMD EPYC, Intel Xeon).", "HSE06 levels in VASP, 4 runs (100 atoms): 181 to 262 s each on 16 vCPUs (AMD EPYC, Intel Xeon).", "r²SCAN optical spectrum in VASP, 4 runs (100 atoms): 479 to 641 s each on 16 vCPUs (AMD EPYC, Intel Xeon)."]}